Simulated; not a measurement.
{"formula": "Ca2CuAl2", "space_group": "Immm", "property": "electric field gradients and quadrupole couplings", "method": {"name": "r²SCAN", "program": "dft", "known_error": "In our tests on 74 crystals, 83 quadrupole couplings of various elements lay typically 10% from the measured ones, and within 25% four times in five, though small ones can be far off."}, "notes": ["The gradients are for atoms at rest. Vzz is the tensor's principal value of largest size. A coupling is the size of eQVzz/h, for the isotope's tabulated quadrupole moment Q (Stone, IAEA, INDC(NDS)-0833, 2021)."], "caution": "Some of these results are doubtful; see the notes after them.", "values": {"sites": {"Ca": {"Vzz_1e21_V_per_m2": 1.07, "asymmetry": 0.99, "isotope": "43Ca", "quadrupole_coupling_size_MHz": 1.05, "highest_NQR_line_MHz": 0.202}, "Cu": {"Vzz_1e21_V_per_m2": 2.03, "asymmetry": 0.83, "Vzz_axis": "along c", "isotope": "63Cu", "quadrupole_coupling_size_MHz": 10.8, "highest_NQR_line_MHz": 5.98}, "Al": {"Vzz_1e21_V_per_m2": -1.56, "asymmetry": 0.13, "isotope": "27Al", "quadrupole_coupling_size_MHz": 5.54, "highest_NQR_line_MHz": 1.66}}}, "structure": {"cell": {"a": 4.379, "b": 5.371, "c": 9.775}, "sites": [["Ca", "4i", 0, 0, 0.3073], ["Cu", "2b", 0, 0.5, 0.5], ["Al", "4g", 0, 0.2434, 0]], "relaxed_in": "r²SCAN", "starting_structure": "a calculated one from the Alexandria database"}, "ground_state": {"method": "r²SCAN", "program": "dft", "energy_above_hull_meV_per_atom": 47, "magnetic_order": "none"}, "notes_on_the_results": {"notes": ["By Löwdin's projections, Cu's d orbitals hold 9.71 electrons, and dxy + dx²−y² − (dxz + dyz)/2 − dz² is −0.08, with z along the axis of Vzz. These counts move charge from anions to cations, so they compare only between sites with like neighbours, and to about 0.03 electron. A positive imbalance makes Vzz more positive, but uneven p orbitals, which aren't counted, often outweigh it.", "At Ca and Al, a coarser mesh of k-points may change the gradient by up to a quarter, or by 0.04 × 10²¹ V/m² where it is small.", "Where the asymmetry is near 1, Vzz's sign and axis say little."]}, "run_times": {"this_property": ["r²SCAN single point with electric field gradients (5 atoms, 3,645 k-points): 14 s on 16 vCPUs (AMD EPYC).", "r²SCAN single point with electric field gradients (5 atoms, 1,944 k-points): 25 s on 4 vCPUs (AMD EPYC).", "r²SCAN single point (5 atoms, 784 k-points): 16 s on 4 vCPUs (AMD EPYC).", "Together these used 6.5 vCPU-minutes."]}}